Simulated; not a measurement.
{"formula": "BaAgSi", "space_group": "Immm", "property": "optical response and colour of a metal", "method": {"name": "r²SCAN", "program": "dft", "known_error": "In our tests on 21 metals, its reflectance near 633 nm missed the measured one by 4 percentage points in the median, but by 19 to 28 in copper, TiN and AuAl₂, and in an earlier test by 38 in VN."}, "notes": ["The spectrum is that of independent particles, without local fields or spin–orbit coupling. The free electrons' damping isn't calculated, but taken as 0.1 eV. The transitions between bands are smeared by 0.1 eV, and their lifetimes, which would smooth peaks and dips, are left out.", "r²SCAN puts the filled d bands of Ag too high, so any transitions from them begin too low, in a true metal by some tenths of an eV.", "The lowest plasmon is taken as the first energy at which ε₁ rises through zero with an ε₂ under 2, or under 5 if that zero is sharp. The strongest peak of energy loss can lie far higher. Over 8 eV ε₁ often grazes zero, so the plasmon can be many eV wide, and another zero could have counted. Its energy hasn't been tested against measurement."], "values": {"unscreened_plasma_energy_of_free_electrons_eV": 3.16, "least_unscreened_plasma_energy_over_polarisations_eV": 1.48, "polarisation_of_plasmon_and_onset": "along b", "lowest_plasmon_eV": 9.93, "interband_onset_eV": null, "reflectance_percent": {"450 nm": 40, "550 nm": 48, "633 nm": 55, "650 nm": 56}, "permittivity_at_633_nm": {"ε1": -3.7, "ε2": 9.1}, "interband_ε2": {"0.5 eV": 21, "0.75 eV": 20, "1 eV": 23, "1.25 eV": 16, "1.5 eV": 17, "2 eV": 8.3, "3 eV": 6.4, "5 eV": 6.5}, "plasmonic_quality_−ε1/ε2_at_633_nm": 0.41, "colour_CIELAB": {"L*": 75, "a*": 2, "b*": 10, "C*": 10}, "sunlight_absorbed_by_an_opaque_piece_percent": 51, "daylight_through_a_10_nm_film_percent": 42, "width_of_hyperbolic_range_eV": 0.1, "absorption_of_a_small_sphere_in_water_um2_per_um3": {"400 to 700 nm": 27, "700 to 1350 nm": 6.1}, "mean_interband_ε2_from_800_to_2500_nm": 19}, "structure": {"cell": {"a": 4.534, "b": 7.687, "c": 9.675}, "sites": [["Ba", "4i", 0, 0, 0.2635], ["Ag", "4g", 0, 0.3055, 0], ["Si", "4h", 0, 0.3488, 0.5]], "relaxed_in": "r²SCAN", "starting_structure": "a calculated one from the Alexandria database"}, "ground_state": {"method": "r²SCAN", "program": "dft", "energy_above_hull_meV_per_atom": 68, "magnetic_order": "none"}, "notes_on_the_results": {"notes": ["A reflectance is a flat surface's at normal incidence, and the colour is that of its mirror reflection in daylight. They and ε are means over polarisations. The film is free-standing, and the sunlight is AM1.5G. The sphere is far smaller than the wavelength, and a value for a range is a mean over photon energy.", "The crystal is so anisotropic that the film is calculated from the whole tensor of ε, and not from its mean. The film's value is the daylight that passes through flat grains which are much wider than the wavelength, averaged over all their orientations, for unpolarised light that falls face on. A single crystal 10 nm thick would pass 39 to 45%, depending on its orientation. A film whose grains are far smaller than its thickness would pass 42%, by Bruggeman's effective medium. We haven't tested either model of the grains against a measured film, and grains of a size between them can give a value outside both.", "The free electrons' plasma energy is 3.16 eV (3.7 along a, 3.8 along b and 1.5 along c). The plasmon is given for light polarised along b, where the crystal conducts best. That polarisation's ε₁ first rises through zero at 3.70 eV, but with an ε₂ of 4.5 that is too damped to count as a plasmon. With such a loss a zero counts only if its width is under a fifth of its energy, and this one's width is 2.99 eV. The lowest zero that is sharp, or has little loss, is the plasmon at 9.93 eV.", "Up to 8 eV, the mean ε₂ of the transitions between bands has a local peak of 25 at 0.9 eV. For light polarised along b, the ε₂ of the transitions between bands is already over 1 at 0.3 eV, the lowest energy that is looked at, so no onset is given. A clear window, in which it stays under 1 just above the plasmon, is looked for only where the plasmon lies under 5 eV.", "At 633 nm, by axis, ε is −9.1 + 10i along a, −10 + 9.8i along b and 8.2 + 7.3i along c. Depending on the polarisation, it reflects 66% along a, 69% along b and 32% along c, a contrast of 37 points.", "The absorption of a small sphere of it in water has no strong, clear peak between 0.5 and 5 eV, but rises to 62 μm² per μm³ by 5 eV. The sphere's plasmon needs ε₁ near −3.5 and a small ε₂.", "From 1.90 eV to 2.00 eV the crystal is hyperbolic: ε₁ is negative for one polarisation and positive for another, and in both larger in size than ε₂. The loss matters least at 1.96 eV, where ε is −9.0 + 10i along a, −10 + 9.8i along b and 8.2 + 7.3i along c. Its lower end is set by the negative ε₁, and just beyond it ε is −12 + 12i along b. Its upper end is set by the negative ε₁, and just beyond it ε is −8.7 + 8.8i along b."]}, "run_times": {"this_property": ["r²SCAN single point with independent-particle optics (6 atoms, 360 k-points, 91 bands, k·p interpolation between the k-points): 1.9 min on 4 vCPUs (Intel Xeon)."]}}